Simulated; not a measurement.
{"step": "TiCpCl3* → TiCl3* + (Cp)*", "covered_by": "CH3*, 10 in the cell, or 7.3 a nm²", "abbreviations": {"Cp": "cyclopentadienyl, C5H5"}, "face": "γ-TiAl(110)", "about": "Part of a network of reactions for the thermal atomic layer deposition of TiAl on itself. The slab was cut from the crystal at rev-vdW-DF2's lattice (a = 2.808, c = 4.064 Å), and is 8.4 Å thick, with its lowest 57% of atoms held and Al outermost. Its indices are those of the usual four-atom cell, whose a is √2 times that one. In rev-vdW-DF2 it had the lowest surface energy, by only 1 to 3%, of 8 endings of 5 low-index faces that aren't polar, each in its smallest cell, at chemical potentials midway between those of the film's equilibria with its two neighbouring solids. In rev-vdW-DF2's tests of this slab with Cl, CO and an adatom, a finer k-mesh than the energies' moved an energy of adsorption by up to 0.02 eV (1.3%), a wider cell (where the site was the same) by 0.02 eV (1.4%), and more held layers by 0.09 eV (6.0%), where the percentages are of those energies' mean size. The film is taken to be this form of the crystal, though it may grow in another, or be amorphous. The clean slab has no moment in rev-vdW-DF2, but r²SCAN+rVV10 has a magnetic state that is 5 meV an atom lower, which isn't used.", "method": "Plane-wave PAW DFT in our DFT code. rev-vdW-DF2 made the structures and vibrations, from starts that learned potentials proposed, and r²SCAN+rVV10, optB88-vdW and RPBE are single points on those structures. optB88-vdW is close kin to rev-vdW-DF2, so their agreement shows little. RPBE has no dispersion, so it binds large fragments too weakly, to the slab and to each other. A star marks what is adsorbed. Energies are electronic, with no zero-point energy unless they say so. PET-MAD ran with D3 dispersion. The slab is Al48Ti36, with its lowest 48 atoms held, in a cell of 1.37 nm² by 27.5 Å, with a dipole correction. Its k-mesh is 2×2 shifted for structures and 3×3 for energies, which are extrapolated from a Gaussian smearing of 0.2 eV. Each energy had a search for lower electronic states. rev-vdW-DF2's also tested for a magnet, and the other methods have spin only where it found one. In a bond or a structure the slab's atoms are marked (s) and the layer's (l), and z is from the slab's highest atom under the layer alone. Atoms count as bonded within 1.22 times the sum of their covalent radii plus 0.1 Å, and hollows of different stacking aren't told apart. Wavenumbers are with the slab held still, so by the reduced mass the stretch of a bond to one of its atoms is too low, by up to about half where that atom is much the lighter. The layer is held still too, so the stretch of a heavy atom's bond to one of its light atoms can be several times too low. The layer's copies are spectators, and whatever the equation names is added to them. Every structure has that same count, which stay whole on the slab but are arranged anew, and its energy is taken against the layer alone, as its own search arranged it, which needn't be the lowest way. What is added can squeeze the spectators into the rest of a small cell, which can cost more than on a wide face at this coverage. Only a metal atom that is added, bare or in a complex, may bond to spectators, and not if one of its ligands is their like. Any other bond to one counts as another species, and so as another step. Whether such a layer would form, or last at a process's temperature, isn't tested here. Each reactant and product is at its lowest found, in a cell of its own with the whole layer. But TiCpCl3* was sought by landing the free molecule, so a lower form may lie behind a barrier. A path may pass through such a form, and the values still count from the given one.", "the_layer_alone_in_rev-vdW-DF2": {"copies_by_their_bonds": {"C to 1 Al": 8, "C to 1 Al and 2 Ti; H to 1 Ti (×2)": 2}, "it_rebuilds_the_face": "It moves atoms of the slab by up to about 1.2 Å."}, "search": "The learned potential PET-MAD began 32 scans, tried tops in 112 further arrangements of the spectators, and refined the lowest. DFT tried 2 of its lowest paths, and a lower one may exist. Moves between sites, of the spectators too, are taken to be faster than the step.", "known_errors": ["Against 15 barriers of small molecules on Ru, Rh, Ir and NiAl, derived from measurements (three are those of functionals that match molecular beams, one of them RPBE), the mean absolute error was 0.41 eV (46% of the mean size) in rev-vdW-DF2, 0.50 (55%) in r²SCAN+rVV10, 0.35 (39%) in optB88-vdW and 0.16 (18%) in RPBE. On average rev-vdW-DF2 put the 7 from the gas 0.56 eV (77%) too low, the 5 splittings on the surface 0.29 eV (31%) too low and the 3 recombinations 0.28 eV (22%) too high. In rev-vdW-DF2, 29 differences between them of over 0.2 eV (0.87 on average) were 58% off, and 86% had the right sign. So rev-vdW-DF2 missed our pass mark (0.2 eV and 25%, with differences under 50% off and 85% right in sign). RPBE met it. Trends between faces are barely tested. No measured case had a halogen, a precursor or a large ligand, or was on Mo or a silicide.", "In all 26 whole reactions that were checked against tabulated enthalpies (of metal halides, carbonyls and RuO₄), all four methods put the way from the gaseous precursor to the film too far uphill, by a mean 1.6 to 1.9 eV a molecule (47% to 57% of the mean size). Their spread doesn't show this error, and how it's shared among the steps is unknown.", "That check is of clean faces. Among spectators only two values were checked, water's binding among O on Ru and CO's barrier to burning among O on Rh (with 0.44 of a layer, against the measured 0.5), and the mean absolute error was 0.18 eV (20% of the mean size) in rev-vdW-DF2, 0.33 (37%) in r²SCAN+rVV10, 0.18 (21%) in optB88-vdW and 0.27 (30%) in RPBE. These are too few for a pass.", "A lower arrangement may exist. A fragment that is no step's reactant has seldom had such a start.", "Of 161 random states and tops on covered faces, a search twice as long from another seed found one lower by over 0.1 eV for 29 (18%), by 1.12 eV at most, and only a higher one for 25. It found one for 1 of the 2 that had none.", "In 14 random cases with no spin in the narrower cells, VASP's r²SCAN+rVV10 gave the saddles' heights over their two ends within 0.008 eV of this program's on average (1.0% of their mean size), and 0.04 eV at worst."], "outcome": "The top is a saddle that was converged on DFT's forces, with a negative curvature along its mode. DFT relaxations from its two sides gave the structures before and after it. Those could stop at 0.05 eV/Å, so either may be a shelf and no true minimum. It's the highest point of a path of several stages, not all of which DFT followed.", "top_above_the_reactants_eV": {"covered": {"rev-vdW-DF2": 1.69, "r²SCAN+rVV10": 1.8, "optB88-vdW": 1.74, "RPBE": 1.86, "range": "0.17 eV, 10% of their mean size (0.11 eV without RPBE)"}, "clean": {"rev-vdW-DF2": 1.01, "r²SCAN+rVV10": 1.1, "optB88-vdW": 1.12, "RPBE": 1.66}}, "top_above_the_free_molecule_eV": {"covered": {"rev-vdW-DF2": 0.76, "r²SCAN+rVV10": 0.86, "optB88-vdW": 0.59, "RPBE": 2.42, "range": "1.83 eV, 158% of their mean size (0.27 eV without RPBE)", "signs": "agree"}, "clean": {"rev-vdW-DF2": 0.08, "r²SCAN+rVV10": 0.19, "optB88-vdW": 0.04, "RPBE": 1.45}}, "rates": {"about": "By transition-state theory, at kT/h over the highest in free energy of the top and the two sides, with no tunnelling, diffusion or count of equivalent paths. Where two fragments meet, a constant is per site, and is to be multiplied by both coverages. The adsorbate's atoms vibrate harmonically on a rigid slab, with imaginary modes and those under 50 cm⁻¹ raised to that, which understates the entropy of what is loosely bound. They leave out the layer's own vibrations and the entropy of its arrangements. The products apart have no energy here, so no rise to them is counted.", "°C": [200, 300, 400], "forward": {"rev-vdW-DF2_zero_point_change_to_the_top_eV": -0.13, "rev-vdW-DF2_prefactor_over_the_top_at_300_°C_per_s": "1.5e+13", "log10_rate_constant_per_s": {"rev-vdW-DF2": [-3.6, -0.6, 1.6], "r²SCAN+rVV10": [-4.7, -1.5, 0.7], "optB88-vdW": [-4.2, -1.0, 1.1], "RPBE": [-5.4, -2.1, 0.3], "range": [1.8, 1.5, 1.3], "range_without_RPBE": [1.1, 0.9, 0.9]}}, "from_the_gas": {"about": "Of an ideal gas that is trapped at every collision, and then either leaves or takes this step, on 15 sites a nm². It assumes a free way to where the path begins, which may be a ready hole in the layer, so the real chance may be orders of magnitude lower.", "collisions_per_site_and_s_at_10_Pa": [5500.0, 5000.0, 4600.0], "log10_chance_per_collision_if_the_way_in_is_free": {"rev-vdW-DF2": [-11.4, -10.0, -8.9], "r²SCAN+rVV10": [-12.4, -10.8, -9.6], "optB88-vdW": [-9.6, -8.4, -7.6], "RPBE": [-29.0, -24.5, -21.3], "range": [19.4, 16.1, 13.7], "range_without_RPBE": [2.8, 2.4, 2.0]}}}, "in_rev-vdW-DF2": {"apart": {"TiCpCl3*": "Cl to 1 Al (×2)"}, "along_the_path": {"before": {"eV_against_the_top_on_the_structures_mesh": -0.51, "parting_Ti1–C10_Å": 2.4, "bonded": "Ti to 4 Al and 1 Ti; Cl to 1 Al (×3)"}, "top": {"eV_against_the_top_on_the_structures_mesh": 0.0, "parting_Ti1–C10_Å": 3.59, "bonded": "Ti to 4 Al and 1 Ti; Cl to 1 Al (×2)"}, "after": {"eV_against_the_top_on_the_structures_mesh": -0.04, "parting_Ti1–C10_Å": 4.18, "bonded": "Ti to 4 Al and 1 Ti; Cl to 1 Al (×2)"}}, "at_the_top": {"bonds_to_the_slab_Å": {"Ti1–Ti(s)": [2.79], "Ti1–Al(s)": [2.89, 2.94, 2.94, 3.05], "Cl12–Al(s)": [2.38], "Cl13–Al(s)": [2.38]}, "own_bonds_Å": {"C2–C4": 1.45, "C4–C6": 1.38, "C6–C8": 1.44, "C2–C10": 1.4, "C8–C10": 1.42, "Ti1–Cl12": 2.34, "Ti1–Cl13": 2.37, "Ti1–Cl14": 2.28}, "bader_charge_e": -0.94, "bader_charges_e": {"Ti1": 1.29, "C2": -0.05, "C4": -0.05, "C6": -0.05, "C8": -0.05, "C10": -0.07, "Cl12": -0.74, "Cl13": -0.73, "Cl14": -0.63}, "work_function_eV": {"the_layer_alone": 4.44, "with_it": 4.99}, "moment_of_the_cell_μB": 0.71, "wavenumbers_cm-1": "6 28 50 53 61 81 88 100 103 113 119 143 152 189 200 295 325 352 376 522 535 670 708 765 775 847 856 914 966 988 1032 1119 1183 1254 1283 1380 1463 3110 3113 3126 3140 3150", "to_the_nearest_spectators_Å": ["Cl14–H(l) 2.67", "Cl12–H(l) 2.93", "Cl14–H(l) 3.03"], "structure_Å": "Ti1 0.00 0.00 0.92; C2 -0.67 -1.51 4.78; H3 -0.02 -2.38 4.88; C4 -2.11 -1.50 4.93; H5 -2.72 -2.38 5.14; C6 -2.55 -0.20 4.77; H7 -3.58 0.15 4.83; C8 -1.40 0.62 4.50; H9 -1.42 1.70 4.34; C10 -0.25 -0.20 4.50; H11 0.78 0.14 4.38; Cl12 -2.02 -0.91 1.67; Cl13 1.86 -1.20 1.77; Cl14 0.76 1.90 1.93; Ti(s) 0.06 0.06 -1.87; Al(s) 2.13 -1.35 -0.60; Al(s) -2.02 -1.33 -0.67; Al(s) 2.00 1.48 -0.64; Al(s) -2.08 1.46 -0.76; H(l) 0.30 4.31 0.87; H(l) -4.55 0.38 2.37; H(l) -1.54 3.86 2.14"}}, "notes": ["On the clean face, the saddle's mode hardly changes the reacting Ti–C distance, so it's mainly another motion, such as a turn, a slide or an approach to the slab.", "In RPBE the reactant lies above the free molecule at this structure, so barriers and rates from that state mean little there."], "doubts": ["Some of these results are doubtful; see the notes after them."], "notes_on_the_results": {"doubts": ["TiCpCl3*, with the layer, moves an atom of the slab by about 1.45 Å, so it doesn't simply lie on the face as that was cut.", "TiCpCl3* has a moment, but r²SCAN+rVV10 would make the whole slab a magnet. So that method ran without spin, and its energy includes rev-vdW-DF2's change with spin, of -0.08 eV.", "TiCpCl3* has a moment in RPBE that differs from rev-vdW-DF2's by over 2 μB, so that energy may include the slab's own magnetism.", "TiCpCl3* on the clean face has a moment, but r²SCAN+rVV10 would make the whole slab a magnet. So that method ran without spin, and its energy includes rev-vdW-DF2's change with spin, of -0.10 eV.", "TiCpCl3* on the clean face has a moment in RPBE that differs from rev-vdW-DF2's by over 2 μB, so that energy may include the slab's own magnetism.", "On a rigid slab the saddle has no imaginary mode, so its lowest one is left out of the rates.", "The top, with the layer, moves an atom of the slab by about 1.47 Å, so it doesn't simply lie on the face as that was cut.", "The top has a moment, but r²SCAN+rVV10 would make the whole slab a magnet. So that method ran without spin, and its energy includes rev-vdW-DF2's change with spin, of -0.08 eV.", "The top has a moment in RPBE that differs from rev-vdW-DF2's by over 2 μB, so that energy may include the slab's own magnetism.", "The top had the program's warning on its electronic state: unconfirmed state.", "The top is taken against the reactant's rearranged layer too.", "The clean face's top has a moment, but r²SCAN+rVV10 would make the whole slab a magnet. So that method ran without spin, and its energy includes rev-vdW-DF2's change with spin, of -0.01 eV.", "The clean face's top has a moment in RPBE that differs from rev-vdW-DF2's by over 2 μB, so that energy may include the slab's own magnetism."]}, "run_times": ["a search for a fragment's layers with the learned potential PET-MAD (172 atoms): 9,040 s on 16 vCPUs (AMD EPYC).", "anneals by molecular dynamics, and relaxations with a learned potential, and not DFT (124 atoms): 92 s on one shared H100.", "relaxations with a learned potential, and not DFT (124 atoms): 2 s on one shared H100.", "rev-vdW-DF2 relaxation of a slab in our DFT code, 5 runs (124 atoms): 162 to 389 s each on 16 vCPUs (AMD EPYC, Intel Xeon).", "rev-vdW-DF2 single point on a slab in our DFT code, with a search for lower electronic states, 6 runs (124 to 138 atoms): 22 to 582 s each on 16 vCPUs (AMD EPYC, Intel Xeon).", "a search for a fragment's poses with the learned potential PET-MAD (98 atoms): 738 s on 16 vCPUs (AMD EPYC).", "a search for a step's saddles with the learned potential PET-MAD, 2 runs (98 to 138 atoms): 5,287 to 5,709 s each on 16 vCPUs (Intel Xeon).", "a search for a fragment's poses among spectators with the learned potential PET-MAD (138 atoms): 1,228 s on 16 vCPUs (AMD EPYC).", "rev-vdW-DF2 search for a saddle and its ends in our DFT code, with the learned potential PET-MAD choosing the steps (138 atoms): 8,929 s on 16 vCPUs (AMD EPYC).", "r²SCAN+rVV10 single point on a slab in our DFT code, with a search for lower electronic states, 3 runs (124 to 138 atoms): 228 to 508 s each on 16 vCPUs (AMD EPYC, Intel Xeon).", "optB88-vdW single point on a slab in our DFT code, with a search for lower electronic states, 2 runs (124 atoms): 55 to 101 s each on 16 vCPUs (AMD EPYC, Intel Xeon).", "RPBE single point on a slab in our DFT code, with a search for lower electronic states, 2 runs (124 atoms): 40 to 129 s each on 16 vCPUs (AMD EPYC, Intel Xeon).", "rev-vdW-DF2 single point on a slab in our DFT code, with a search for lower electronic states (138 atoms): 285 s on 32 vCPUs (AMD EPYC).", "optB88-vdW single point on a slab in our DFT code, with a search for lower electronic states (138 atoms): 237 s on 32 vCPUs (AMD EPYC).", "RPBE single point on a slab in our DFT code, with a search for lower electronic states (138 atoms): 2,123 s on 32 vCPUs (Intel Xeon).", "rev-vdW-DF2 force constants of an adsorbate by finite differences in our DFT code, 3 runs (138 atoms): 1,021 to 2,815 s each on 16 vCPUs (Intel Xeon)."]}